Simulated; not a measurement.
{"material": "VPt₂ on α-Ga₂O₃(11-20)", "family": "contacts to zinc oxide and gallium oxide", "design": {"semiconductor": "alpha-Ga2O3", "face": "(11-20)", "contact": "VPt2"}, "name": "VPt₂ on α-Ga₂O₃(11-20)", "semiconductor": "alpha-Ga2O3", "semiconductor_face": "(11-20)", "contact": "VPt2", "contact_structure": "relaxed from COD 1538092", "contact_space_group": "Immm", "spin": "none, so any magnetic order is left out", "terminating_element": null, "segregated_element": null, "method": "Periodic cells of alternating semiconductor and contact, each with two interfaces and its own orientation of the contact, which takes the strain. The learned potential PET-MAD chose each cell's endings and arrangement. Our DFT code then relaxed all but the semiconductor's middle in r²SCAN (PAW, 480 eV). A barrier joins r²SCAN's Fermi level to the bulk's HSE06 band edges through the electrostatic potential in that middle, with spin–orbit coupling in the valence edge. It and the interface energy are means of the cell's two interfaces. The interface energy is against the bulk semiconductor and the strained contact, whose strain energy is the learned potential's, at the chemical potentials given, which are in the middle of any range that is left free, and against the pure element for any added atoms. That with no reservoir has each cell at the potentials that favour it least, of those that the two crystals allow. A relaxation has settled once its forces are under 0.12 eV/Å and the next step promises under 0.03 eV, or once they are under 0.35 eV/Å and two steps have gained under 0.03 eV.", "check_against_measurements": {"summary": "This method failed its comparison with measurements on such contacts. Against published electron barriers of 28 contacts on ZnO and β-Ga₂O₃, it was 0.57 eV off (root mean square), and 0.28 eV too low on average. The difference between two contacts was 0.75 eV off, which is worse than the 0.25 eV of predicting none, as it makes barriers vary with the metal far more than measured ones do. Compounds and interface energies are unchecked. That comparison came before the search was made to favour stoichiometric faces, and a rerun of most of its cases was still worse than predicting none. The calculated gaps of ZnO and β-Ga₂O₃ are only 2.50 and 4.19 eV, against a measured 3.35 (as quoted in Allen's thesis, University of Canterbury, 2008) and 4.88 (as quoted by Mock et al., Physical Review B 96, 245205, 2017), so hole barriers are probably too low. So these values are this method's, and aren't known to be a real contact's.", "properties": {}}, "notes": ["with one cell, the barrier is that of the arrangement found, and another search could give a different one", "every interface is clean and at 0 K; the search lets the outer 3 to 4 Å of each crystal mix, which for a reactive metal can take up most or all of the contact, as that may be only 11 Å thick", "the search is short and can miss the lowest arrangement, and the barriers have no image lowering or band bending", "the k-mesh is shifted to leave out the zone's centre, so states at a band's very edge aren't sampled; a negative barrier means that the Fermi level lies in the band, and its size is rough", "VASP supplied the band edges' small steps from the k-mesh to the true extrema, and the spin–orbit shift", "in choosing the cells, any more or less O than a stoichiometric face has was priced at whichever end of the semiconductor's range of chemical potentials favours it least"], "caution": "Some of these results are doubtful; see the notes after them.", "electron_barrier_eV": 0.89, "hole_barrier_eV": 3.73, "hse06_band_gap_eV": 4.62, "interface_energy_J_per_m2": 1.17, "interface_energy_with_no_reservoir_J_per_m2": 2.0, "values_are": "means over the cells", "cells_without_a_result": 0, "barrier_standard_error_eV": 0.53, "barrier_standard_error_is": "from the difference between a cell's two interfaces", "chemical_potentials_against_the_elements_eV": {"Ga": -2.59, "O": -1.72, "V": -0.9, "Pt": -0.45}, "cells": [{"contact_face": "(013)", "contact_strains_percent": [5.8, -4.9], "area_angstrom2": 38.7, "formula": "Ga34O52Pt23V14", "electron_barrier_eV": 0.89, "hole_barrier_eV": 3.73, "interface_energy_J_per_m2": 1.17, "rough_electron_barriers_at_the_semiconductors_upper_and_lower_faces_from_the_field_in_its_middle_eV": [1.42, 0.36], "k_mesh": [6, 4, 1], "largest_force_eV_per_angstrom": 0.106, "relaxation_settled": true, "thickest_mixed_layer_angstrom": 1.1, "contact_atoms": 37, "contact_atoms_over_3.6_angstrom_from_the_semiconductors": 23, "structure_from_the_learned_potential": {"lattice_angstrom": [[5.325, 0.0, 0.0], [0.659, 7.264, 0.0], [0.513, -3.011, 35.969]], "species": ["Pt", "V", "Pt", "V", "Pt", "Pt", "V", "V", "Pt", "Pt", "V", "Pt", "O", "O", "O", "Ga", "Ga", "Ga", "Ga", "O", "O", "O", "O", "O", "O", "Ga", "Ga", "Ga", "Ga", "O", "O", "O", "O", "O", "O", "Ga", "Ga", "Ga", "Ga", "O", "O", "O", "O", "O", "O", "Ga", "Ga", "Ga", "Ga", "O", "O", "O", "O", "O", "O", "Ga", "Ga", "Ga", "Ga", "O", "O", "O", "O", "O", "O", "Ga", "Ga", "Ga", "Ga", "O", "O", "O", "O", "O", "O", "Ga", "Ga", "Ga", "Ga", "O", "O", "O", "O", "O", "O", "Ga", "Ga", "Ga", "Ga", "O", "O", "O", "O", "O", "O", "Ga", "V", "Ga", "O", "Pt", "Pt", "Pt", "Pt", "V", "V", "Pt", "V", "V", "Pt", "Pt", "Pt", "Pt", "Pt", "V", "V", "Pt", "Pt", "Pt", "Pt", "V", "V", "Pt", "Pt"], "cartesian_positions_angstrom": [[1.795, 0.452, -13.564], [3.915, 5.37, -13.495], [2.777, 2.988, -13.455], [1.255, 5.367, -13.51], [5.47, 2.967, -13.422], [4.451, 0.392, -13.486], [3.135, 1.393, -11.452], [0.457, 1.279, -11.437], [4.089, 3.993, -11.311], [2.538, 6.298, -11.267], [1.475, 3.938, -11.179], [5.189, 6.408, -10.766], [1.754, 2.128, -10.304], [4.433, 2.014, -10.165], [1.303, 4.255, -9.319], [4.572, 4.681, -8.853], [1.787, 6.153, -8.864], [4.313, 0.661, -8.78], [1.197, 2.576, -8.502], [0.86, 0.73, -8.025], [4.762, 3.023, -7.92], [3.179, 5.462, -7.776], [0.51, 5.541, -7.311], [3.518, 0.693, -7.084], [2.132, 2.912, -6.935], [1.947, 4.724, -6.249], [4.37, 6.186, -6.242], [4.02, 2.6, -6.24], [1.636, 1.027, -6.192], [3.867, 4.366, -5.49], [2.453, 6.542, -5.498], [5.477, 1.802, -5.283], [2.831, 1.797, -4.747], [1.195, 4.344, -4.529], [5.121, 6.558, -4.528], [1.357, 2.582, -3.738], [4.298, 1.05, -3.738], [4.627, 4.682, -3.738], [1.687, 6.214, -3.738], [0.873, 0.713, -2.982], [4.781, 2.919, -2.982], [3.157, 5.448, -2.76], [5.819, 5.448, -2.225], [3.536, 0.713, -2.003], [2.119, 2.919, -2.003], [4.349, 6.214, -1.246], [1.965, 4.682, -1.246], [1.635, 1.05, -1.246], [4.019, 2.582, -1.246], [3.865, 4.345, -0.489], [2.449, 6.551, -0.489], [5.49, 1.816, -0.267], [2.827, 1.816, 0.267], [1.203, 4.345, 0.489], [5.111, 6.551, 0.489], [1.357, 2.582, 1.246], [4.298, 1.05, 1.246], [4.627, 4.682, 1.246], [1.687, 6.214, 1.246], [0.873, 0.713, 2.003], [4.781, 2.919, 2.003], [3.157, 5.448, 2.225], [0.494, 5.448, 2.76], [3.536, 0.713, 2.982], [2.119, 2.919, 2.982], [4.349, 6.214, 3.738], [1.965, 4.682, 3.738], [1.635, 1.05, 3.738], [4.019, 2.582, 3.738], [3.86, 4.346, 4.505], [2.445, 6.555, 4.487], [5.487, 1.811, 4.731], [2.822, 1.804, 5.274], [1.186, 4.354, 5.483], [5.106, 6.562, 5.492], [1.33, 2.576, 6.203], [1.664, 6.239, 6.198], [4.613, 4.705, 6.242], [4.264, 1.044, 6.284], [4.77, 2.921, 6.993], [0.85, 0.71, 7.015], [3.136, 5.506, 7.166], [0.492, 5.446, 7.788], [2.075, 2.868, 7.963], [3.578, 0.723, 8.085], [2.041, 4.678, 8.59], [1.66, 1.051, 8.704], [4.087, 2.647, 8.743], [4.383, 6.13, 8.89], [3.765, 4.357, 9.405], [2.456, 6.601, 9.535], [0.219, 1.912, 9.864], [2.799, 1.862, 10.318], [1.156, 4.374, 10.412], [5.171, 6.694, 10.528], [1.544, 6.147, 11.138], [1.472, 2.848, 11.168], [4.238, 1.078, 11.28], [2.801, 3.587, 12.27], [0.322, 1.791, 13.192], [2.496, 6.373, 13.389], [5.176, 6.377, 13.493], [3.017, 1.497, 13.548], [3.999, 4.047, 13.62], [1.465, 4.059, 13.628], [2.745, 4.939, 15.73], [0.551, 0.02, 15.715], [3.224, 0.018, 15.718], [5.404, 4.92, 15.753], [1.655, 2.42, 15.715], [4.338, 2.423, 15.723], [4.514, 0.844, 17.911], [1.849, 0.848, 17.908], [2.976, 3.209, 17.948], [0.309, 3.222, 17.93], [4.032, 5.648, 18.066], [1.372, 5.649, 18.058], [4.296, 3.946, 20.117], [1.626, 3.952, 20.121], [2.671, 6.396, 20.252], [5.339, 6.375, 20.242], [3.146, 1.491, 20.293], [0.48, 1.471, 20.298]]}, "structure_relaxed_in_r2scan": {"lattice_angstrom": [[5.325, 0.0, 0.0], [0.659, 7.264, 0.0], [0.635, -2.983, 35.959]], "species": ["Pt", "V", "Pt", "V", "Pt", "Pt", "V", "V", "Pt", "Pt", "V", "Pt", "O", "O", "O", "Ga", "Ga", "Ga", "Ga", "O", "O", "O", "O", "O", "O", "Ga", "Ga", "Ga", "Ga", "O", "O", "O", "O", "O", "O", "Ga", "Ga", "Ga", "Ga", "O", "O", "O", "O", "O", "O", "Ga", "Ga", "Ga", "Ga", "O", "O", "O", "O", "O", "O", "Ga", "Ga", "Ga", "Ga", "O", "O", "O", "O", "O", "O", "Ga", "Ga", "Ga", "Ga", "O", "O", "O", "O", "O", "O", "Ga", "Ga", "Ga", "Ga", "O", "O", "O", "O", "O", "O", "Ga", "Ga", "Ga", "Ga", "O", "O", "O", "O", "O", "O", "Ga", "V", "Ga", "O", "Pt", "Pt", "Pt", "Pt", "V", "V", "Pt", "V", "V", "Pt", "Pt", "Pt", "Pt", "Pt", "V", "V", "Pt", "Pt", "Pt", "Pt", "V", "V", "Pt", "Pt"], "cartesian_positions_angstrom": [[1.663, 0.417, -13.578], [3.759, 5.342, -13.549], [2.722, 2.925, -13.466], [1.142, 5.298, -13.458], [5.414, 2.868, -13.484], [4.336, 0.306, -13.469], [3.063, 1.382, -11.45], [0.364, 1.345, -11.477], [4.088, 3.995, -11.388], [2.537, 6.285, -11.297], [1.443, 3.902, -11.16], [5.173, 6.405, -10.742], [1.701, 2.114, -10.29], [4.338, 1.991, -10.133], [1.323, 4.251, -9.3], [4.604, 4.692, -8.862], [1.836, 6.161, -8.912], [4.336, 0.631, -8.758], [1.21, 2.579, -8.481], [0.879, 0.736, -7.998], [4.789, 3.051, -7.892], [3.19, 5.462, -7.761], [0.522, 5.552, -7.272], [3.53, 0.699, -7.055], [2.144, 2.918, -6.912], [1.946, 4.736, -6.256], [4.376, 6.18, -6.238], [4.021, 2.604, -6.242], [1.639, 1.023, -6.189], [3.869, 4.365, -5.47], [2.463, 6.547, -5.475], [5.48, 1.807, -5.264], [2.83, 1.796, -4.726], [1.201, 4.348, -4.514], [5.121, 6.557, -4.506], [1.357, 2.582, -3.738], [4.298, 1.05, -3.738], [4.627, 4.682, -3.738], [1.687, 6.214, -3.738], [0.873, 0.713, -2.982], [4.781, 2.919, -2.982], [3.157, 5.448, -2.76], [5.819, 5.448, -2.225], [3.536, 0.713, -2.003], [2.119, 2.919, -2.003], [4.349, 6.214, -1.246], [1.965, 4.682, -1.246], [1.635, 1.05, -1.246], [4.019, 2.582, -1.246], [3.865, 4.345, -0.489], [2.449, 6.551, -0.489], [5.49, 1.816, -0.267], [2.827, 1.816, 0.267], [1.203, 4.345, 0.489], [5.111, 6.551, 0.489], [1.357, 2.582, 1.246], [4.298, 1.05, 1.246], [4.627, 4.682, 1.246], [1.687, 6.214, 1.246], [0.873, 0.713, 2.003], [4.781, 2.919, 2.003], [3.157, 5.448, 2.225], [0.494, 5.448, 2.76], [3.536, 0.713, 2.982], [2.119, 2.919, 2.982], [4.349, 6.214, 3.738], [1.965, 4.682, 3.738], [1.635, 1.05, 3.738], [4.019, 2.582, 3.738], [3.862, 4.348, 4.493], [2.444, 6.554, 4.476], [5.49, 1.812, 4.714], [2.826, 1.807, 5.258], [1.185, 4.35, 5.465], [5.11, 6.565, 5.477], [1.335, 2.577, 6.206], [1.668, 6.237, 6.203], [4.62, 4.705, 6.242], [4.27, 1.045, 6.28], [4.779, 2.919, 6.974], [0.862, 0.714, 7.0], [3.141, 5.496, 7.143], [0.502, 5.448, 7.766], [2.096, 2.877, 7.94], [3.587, 0.725, 8.063], [2.058, 4.684, 8.594], [1.678, 1.055, 8.703], [4.096, 2.642, 8.736], [4.402, 6.133, 8.894], [3.794, 4.357, 9.378], [2.478, 6.591, 9.508], [0.24, 1.922, 9.828], [2.807, 1.856, 10.305], [1.185, 4.377, 10.392], [5.204, 6.703, 10.503], [1.581, 6.15, 11.142], [1.446, 2.84, 11.145], [4.238, 1.075, 11.282], [2.762, 3.555, 12.284], [0.244, 1.782, 13.209], [2.479, 6.34, 13.419], [5.159, 6.391, 13.525], [2.924, 1.49, 13.499], [3.981, 4.037, 13.595], [1.397, 4.069, 13.613], [2.718, 4.884, 15.716], [0.498, -0.023, 15.753], [3.15, 0.015, 15.68], [5.38, 4.862, 15.741], [1.575, 2.388, 15.679], [4.25, 2.404, 15.699], [4.487, 0.847, 17.904], [1.82, 0.867, 17.903], [2.962, 3.216, 17.927], [0.272, 3.237, 17.888], [3.991, 5.655, 18.027], [1.334, 5.675, 18.024], [4.298, 3.967, 20.095], [1.626, 3.976, 20.083], [2.668, 6.407, 20.222], [5.348, 6.391, 20.206], [3.136, 1.506, 20.274], [0.473, 1.497, 20.284]]}}], "notes_on_the_results": {"notes": ["in cell 1 one or more of the contact's atoms have at least four O neighbours, as in their oxide, which the mixed layer's thickness can miss; the barrier is that of this reacted interface", "the search could add or remove atoms at the chemical potentials given, as if from a reservoir, and the interface energy includes what that gained; had the two crystals been their only source, with pure elements left over, the same cells would give 2.00 J/m², or less if those elements reacted in turn"]}, "run_times": ["structure search with the learned potential PET-MAD (123 atoms): 722 s on 16 vCPUs (AMD EPYC).", "r²SCAN relaxation in our DFT code (123 atoms): 324 s on 16 vCPUs (AMD EPYC).", "r²SCAN single point in our DFT code (123 atoms): 470 s on 16 vCPUs (AMD EPYC)."]}